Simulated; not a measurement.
{"formula": "In2GeTe", "space_group": "I-42d", "property": "refractive index and optical absorption", "method": {"name": "r²SCAN with spin–orbit coupling, by independent particles, with the shift that would give HSE06's gap without the coupling, and without excitons, local fields or phonons", "program": "dft"}, "notes": ["Optical spectrum by independent particles, in the DFT code with r²SCAN and spin–orbit coupling, on the structure that r²SCAN+rVV10 relaxed, without excitons, local fields or phonons. Each transition is smeared by 0.1 eV, which limits how well an onset is placed.", "The remaining notes are on the crystal's structure and ground state.", "The ground state's two gaps alone don't show whether spin–orbit coupling has inverted the bands.", "With spin–orbit coupling a gap in r²SCAN+rVV10 is usually too narrow, unless the bands are inverted, so it needn't be nearer the real one than the gap without."], "caution": "Some of these results are doubtful; see the notes after them.", "structure": {"cell": {"a": 6.358, "c": 12.748}, "sites": [["In", "8d", 0.206, 0.25, 0.125], ["Ge", "4a", 0, 0, 0], ["Te", "4b", 0, 0, 0.5]], "relaxed_in": "r²SCAN+rVV10", "starting_structure": "a calculated one from the Alexandria database"}, "values": {"refractive_index_at_589_nm": null, "onset_of_direct_absorption_at_1_per_μm_eV": null}, "ground_state": {"method": "r²SCAN+rVV10", "program": "dft", "energy_above_hull_meV_per_atom": 6, "magnetic_order": "none"}, "notes_on_the_results": {"notes": ["Since the unshifted direct gap with the coupling is so narrow, none of the figures in these notes is given as a value.", "Every transition is moved up by 0.24 eV, which without the coupling would make the least direct gap 0.49 eV, as in HSE06. The coupling narrows r²SCAN's least direct gap by 0.16 eV, to 0.10 eV, which the shift makes 0.33 eV. It narrows r²SCAN's band gap by 0.16 eV, and the same change turns the 0.49 eV in HSE06 into 0.33 eV.", "Averaged over polarisations, absorption reaches 1 per μm (10⁴ cm⁻¹) at 0.33 eV, which is at the band gap of 0.33 eV, and 10 per μm at 0.34 eV. At 589 nm (2.10 eV) it is 33 per μm.", "Up to 7 eV, the mean ε₂ has peaks of 2.5 at 1.0 eV, 13 at 2.3 eV and 17 at 4.2 eV.", "With the ions held, the mean permittivity is 23.79 in the static limit, for a long-wave index of 4.88 and a birefringence of 1.073. At 589 nm the mean refractive index is 4.15 (4.12 across c and 4.20 along c), with a birefringence of 0.084. That photon's energy lies above the direct gap, so the index there is the real part of a complex one, and can change fast with the wavelength. The mean index doesn't rise from 656 nm to 486, where it is 4.56 and 3.54, so it has no Abbe number.", "Sunlight (AM1.5G) offers 68.2 mA/cm² above the band gap of 0.33 eV, of which a film 500 nm thick on a mirror, with no reflection at its front, absorbs 60.2. With only the radiative loss of a perfect absorber with that gap, the film's efficiency would be 5.7%.", "Without the coupling, by the same functional and shift, absorption would reach 1 per μm at 0.49 eV, which is at its band gap of 0.49 eV; at 589 nm the absorption would be 33 per μm and the index 4.45; the film's efficiency would be 12.5%.", "The shift exceeds the unshifted direct gap with the coupling, so the strength of the absorption near the edge is uncertain. With the coupling the unshifted direct gap is under 0.15 eV. In this sum one k-point at so narrow a gap stands for its whole cell of the mesh, or is missed, so the absorption near the edge and the permittivity can be out several times over.", "The remaining notes are on the crystal's structure and ground state.", "In r²SCAN+rVV10, a gap as narrow as this crystal's is often half the real one, or less."], "on_the_method": {"known_error": "Our tests don't cover a spectrum that fails its checks."}}, "run_times": {"this_property": ["r²SCAN single point, 2 runs (8 atoms): 7 s (32 k-points) and 12 s (147 k-points) on 4 vCPUs (AMD EPYC).", "r²SCAN single point with band energies, 4 runs (8 atoms, 5×5×5 k-mesh): from 10 s (bands at 11 k-points) to 27 s (bands at 61 k-points) on 4 vCPUs (AMD EPYC), summing to 66 s.", "HSE06 single point with band energies, 2 runs (8 atoms, 75 k-points): 56 s (bands at 1 k-point) and 1.7 min (bands at 3 k-points) on 16 vCPUs.", "r²SCAN+SOC single point with band energies (8 atoms, 75 k-points, with a search for the band edges): 53 s on 16 vCPUs (AMD EPYC).", "r²SCAN+SOC ground state and band symmetries (8 atoms, 4×4×4 k-mesh): 36 s on 16 vCPUs (Intel Xeon).", "r²SCAN+SOC single point with independent-particle optics (8 atoms, 245 k-points, 1,960-point k-mesh for the optics, 90 empty bands): 18 min on 16 vCPUs (AMD EPYC).", "r²SCAN single point with independent-particle optics (8 atoms, 245 k-points, 1,960-point k-mesh for the optics, 45 empty bands): 97 s on 16 vCPUs (Intel Xeon).", "r²SCAN single point with independent-particle optics (8 atoms, 147 k-points, 45 empty bands): 2.7 min on 4 vCPUs (AMD EPYC).", "Together these used 6.5 vCPU-hours."]}}